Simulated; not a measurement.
{"formula": "YScPdAu", "space_group": "Amm2", "property": "optical response and colour of a metal", "method": {"name": "r²SCAN", "program": "dft", "known_error": "In our tests on 21 metals, its reflectance near 633 nm missed the measured one by 4 percentage points in the median, but by 19 to 28 in copper, TiN and AuAl₂, and in an earlier test by 38 in VN."}, "notes": ["The spectrum is that of independent particles, without local fields or spin–orbit coupling. The free electrons' damping isn't calculated, but taken as 0.1 eV. The transitions between bands are smeared by 0.1 eV, and their lifetimes, which would smooth peaks and dips, are left out.", "A reflectance is a flat surface's at normal incidence, and the colour is that of its mirror reflection in daylight. They and ε are means over polarisations. The film is free-standing and has that mean ε, and the sunlight is AM1.5G. The sphere is far smaller than the wavelength, and a value for a range is a mean over photon energy.", "r²SCAN puts the filled d bands of Au too high, so any transitions from them begin too low, in a true metal by some tenths of an eV.", "The lowest plasmon is taken as the first energy at which ε₁ rises through zero with an ε₂ under 2, or under 5 if that zero is sharp. The strongest peak of energy loss can lie far higher. Over 8 eV ε₁ often grazes zero, so the plasmon can be many eV wide, and another zero could have counted. Its energy hasn't been tested against measurement."], "values": {"unscreened_plasma_energy_of_free_electrons_eV": 3.93, "least_unscreened_plasma_energy_over_polarisations_eV": 3.19, "polarisation_of_plasmon_and_onset": "along b", "lowest_plasmon_eV": 11.71, "interband_onset_eV": null, "reflectance_percent": {"450 nm": 43, "550 nm": 53, "633 nm": 54, "650 nm": 54}, "permittivity_at_633_nm": {"ε1": -4.4, "ε2": 15}, "interband_ε2": {"0.5 eV": 81, "0.75 eV": 59, "1 eV": 31, "1.25 eV": 25, "1.5 eV": 16, "2 eV": 14, "3 eV": 7.5, "5 eV": 6.3}, "plasmonic_quality_−ε1/ε2_at_633_nm": 0.3, "colour_CIELAB": {"L*": 77, "a*": 0, "b*": 9, "C*": 9}, "sunlight_absorbed_by_an_opaque_piece_percent": 41, "daylight_through_a_10_nm_film_percent": 36, "width_of_hyperbolic_range_eV": 0.0, "absorption_of_a_small_sphere_in_water_um2_per_um3": {"400 to 700 nm": 25, "700 to 1350 nm": 6.8}, "mean_interband_ε2_from_800_to_2500_nm": 39}, "structure": {"cell": {"a": 4.605, "b": 3.599, "c": 10.261}, "sites": [["Y", "2a", 0, 0, 0], ["Sc", "2b", 0.5, 0, 0.2787], ["Pd", "2a", 0, 0, 0.7296], ["Au", "2b", 0.5, 0, 0.5591]], "relaxed_in": "r²SCAN", "starting_structure": "a calculated one from the Alexandria database"}, "ground_state": {"method": "r²SCAN", "program": "dft", "energy_above_hull_meV_per_atom": 52, "magnetic_order": "none"}, "notes_on_the_results": {"notes": ["The free electrons' plasma energy is 3.93 eV (4.2 along a, 4.3 along b and 3.2 along c). The plasmon is given for light polarised along b, where the crystal conducts best. That polarisation's ε₁ first rises through zero at 3.20 eV, but with an ε₂ of 5.9 that is too damped to count as a plasmon. The lowest zero that is sharp, or has little loss, is the plasmon at 11.71 eV.", "Up to 8 eV, the mean ε₂ of the transitions between bands has local peaks of 82 at 0.5 eV, 9.5 at 4.1 eV and 7.8 at 5.6 eV. For light polarised along b, the ε₂ of the transitions between bands is already over 1 at 0.3 eV, the lowest energy that is looked at, so no onset is given. A clear window, in which it stays under 1 just above the plasmon, is looked for only where the plasmon lies under 5 eV.", "At 633 nm, by axis, ε is −1.5 + 8.9i along a, −6.9 + 15i along b and −4.8 + 21i along c. Depending on the polarisation, it reflects 44% along a, 60% along b and 59% along c, a contrast of 15 points by the unrounded values.", "Between 0.5 and 5 eV, a small sphere of it in water absorbs with its most prominent peak at 2.98 eV, where its cross-section for each volume is 37 μm² per μm³ and ε is −1.3 + 5.9i for the polarisation that absorbs most. By 5 eV that cross-section has risen further, to 73. The sphere's plasmon needs ε₁ near −3.5 and a small ε₂.", "From 2.25 eV to 3.19 eV, ε₁ is negative for one polarisation and positive for another, and that is the widest of several such stretches. But to count as hyperbolic it has to be larger in size than ε₂ in both, and no such range is 0.05 eV wide. Within that stretch it comes nearest at 2.76 eV, where ε is 3.5 + 8.6i along a, −3.1 + 6.8i along b and −2.5 + 9.7i along c."]}, "run_times": {"this_property": ["r²SCAN single point with independent-particle optics (4 atoms, 756 k-points, 378-point k-mesh for the optics, 71 bands, k·p interpolation between the k-points): 54 s on 4 vCPUs (AMD EPYC)."]}}